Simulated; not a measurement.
{"formula": "BaYAgTe2Se", "space_group": "C2/m", "property": "refractive index and optical absorption", "method": {"name": "r²SCAN+rVV10 by independent particles, moved to HSE06's gap, without excitons, local fields, phonons or spin–orbit coupling", "program": "dft", "known_error": "In our tests on 54 crystals with direct gaps over 1.2 eV, it missed the refractive index measured below the gap by 3% on average, while Abbe numbers were about a quarter too high, and absorption near the edge was often only half the measured."}, "notes": ["If p, d or f levels of Te form a band edge, spin–orbit coupling mixes them, which can brighten a weak or forbidden transition, though not one that parity forbids, and can shrink the spread between polarisations.", "The onsets share the error of HSE06's gap. In our tests on 80 compounds of Cu or Ag, HSE06 missed the measured gap by 0.35 eV on average, and was usually too narrow.", "Coordinates of k are in the reciprocal axes of the conventional cell.", "The remaining notes are on the crystal's structure and ground state.", "r²SCAN+rVV10 puts Cu's and Ag's filled d levels too high, so such a compound's gap is typically 0.6 to 1.1 eV too narrow, and can close.", "With spin–orbit coupling a gap in r²SCAN+rVV10 is usually too narrow, so it needn't be nearer the real one than the gap without."], "caution": "Some of these results are doubtful; see the notes after them.", "values": {"refractive_index_at_long_wavelengths": 2.73, "electronic_permittivity": 7.43, "refractive_index_at_589_nm": 3.09, "refractive_index_at_589_nm_by_polarisation": {"along a": 3.04, "perpendicular to the ab plane": 3.08, "along b": 3.16}, "birefringence_at_long_wavelengths": 0.049, "birefringence_at_589_nm": 0.123, "abbe_number": null, "onset_of_direct_absorption_at_1_per_μm_eV": 2.13, "onset_above_band_gap_eV": 0.75, "onset_of_direct_absorption_at_10_per_μm_eV": 3.1, "direct_absorption_at_589_nm_per_μm": 0.62, "efficiency_of_an_ideal_solar_cell_0.5_μm_thick_by_direct_absorption_percent": 16.1}, "structure": {"cell": {"a": 14.699, "b": 4.381, "c": 11.393, "beta": 94.04}, "sites": [["Ag", "4i", 0.4698, 0, 0.2499], ["Ba", "4i", 0.2372, 0, 0.7884], ["Y", "2a", 0, 0, 0], ["Y", "2c", 0, 0, 0.5], ["Te", "4i", 0.0862, 0, 0.2557], ["Te", "4i", 0.3571, 0, 0.4322], ["Se", "4i", 0.3723, 0, 0.0425]], "relaxed_in": "r²SCAN+rVV10", "starting_structure": "a calculated one from the Open Quantum Materials Database"}, "ground_state": {"method": "r²SCAN+rVV10", "program": "dft", "energy_above_hull_meV_per_atom": 30, "magnetic_order": "none"}, "notes_on_the_results": {"notes": ["Every transition is moved up by 0.40 eV, which makes the least direct gap 1.57 eV, as in HSE06. The band gap in HSE06 is 1.37 eV, and without phonons nothing is absorbed between the two.", "The transition across r²SCAN+rVV10's least direct gap, at the zone-boundary point k = (1, 0, 0), is forbidden or nearly so: its Kane energy 2|p|²/m is under 0.01 eV. The first transition at that point whose mean Kane energy is 1 eV or more lies 1.66 eV higher.", "Direct absorption that is under 1 per μm, but can still matter in a thick piece, begins at the least direct gap of 1.57 eV.", "Some polarisation reaches 1 per μm at 1.75 eV, and at 2.49 eV all of them do, a spread of 0.74 eV. The first polarisation lies along b and the last perpendicular to the ab plane, 90° apart. In between, the strongest absorption falls back to 1.1 per μm, at 2.08 eV.", "Up to 9 eV, the mean ε₂, smoothed by 0.1 eV, has a peak of 12 at 3.8 eV.", "Light of 589 nm lies above the direct gap, so the index there is the real part of a complex one, which we haven't tested and which can change fast with the wavelength. The mean index rises by 0.2279 from 656 to 486 nm, for an Abbe number of 9.2, which doesn't count, since the crystal absorbs at or near those wavelengths.", "Sunlight (AM1.5G) offers 34.0 mA/cm² above the band gap of 1.37 eV, of which a film 500 nm thick on a mirror, with no reflection at its front, absorbs 16.6 by direct transitions. With only the radiative loss of a perfect absorber with that gap, a film's efficiency would be 16.1%.", "Spin–orbit coupling, which is left out, narrows the least direct gap by 0.15 eV, and may move the onsets by as much. The absorption at 589 nm could then be much stronger."]}, "run_times": {"this_property": ["HSE06 single point (12 atoms, 48 k-points): 25 s on 32 vCPUs (AMD EPYC).", "r²SCAN+rVV10 single point with independent-particle optics (12 atoms, 60 k-points, 173 bands, k·p interpolation between the k-points): 1.8 min on 4 vCPUs (AMD EPYC).", "r²SCAN+rVV10 single point with independent-particle optics (12 atoms, 60 k-points, 1 k-point for the optics, 40 empty bands): 43 s on 4 vCPUs (AMD EPYC).", "Together these used 23 vCPU-minutes."]}}